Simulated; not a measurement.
{"formula": "ZrO2", "space_group": "P2_1/c", "property": "point defect", "of": {"defect": "Se on O's site", "site": ["O", "4e", 0.4313, 0.1674, 0.6551]}, "method": {"name": "r²SCAN supercell at one k-point, searched from several starting structures in PBEsol, corrected for its size, and set against HSE06's band edges, with the energies of the states that are stable or nearly so from a larger supercell of 144 atoms", "program": "VASP 6.6.1, with our DFT code for the band edges and the permittivity, and pydefect 0.10.1 for the correction", "known_error": "This sort of defect wasn't checked systematically, but donors' levels deeper than 0.1 eV were 0.4 eV from measured ones on average, and anion vacancies' 0.6 eV; formation energies were 0.5 eV off for Schottky and Frenkel pairs, nearly all in halides, and a like calculation of neutral oxygen vacancies was 0.8 eV off; those tests had no larger supercell."}, "notes": ["The remaining notes are on the crystal's structure and ground state.", "The gap in r²SCAN is typically 20 to 30% too narrow, by our tests."], "caution": "Some of these results are doubtful; see the notes after them.", "values": {"host_band_gap_eV": 5.21, "stable_charges": [4, 2, 0, -2], "further_charges_may_be_stable": true, "transition_levels": [{"charges": "+4/+2", "above_valence_band_eV": 1.64, "below_conduction_band_eV": 3.57}, {"charges": "+2/0", "above_valence_band_eV": 2.27, "below_conduction_band_eV": 2.94}, {"charges": "0/-2", "above_valence_band_eV": 5.17, "below_conduction_band_eV": 0.04}], "formation_energy_with_fermi_level_at_valence_band_top_eV": {"+4": -4.75, "+3": -2.87, "+2": -1.47, "+1": 1.05, "0": 3.06, "-1": 8.42, "-2": 13.39}, "formation_energy_with_fermi_level_in_mid_gap_eV": 3.06, "growth_for_these_energies": {"favours_the_defect": "most", "chemical_potentials_from_elements_at_0_K_eV": {"Se": -1.51, "O": -4.76}, "in_equilibrium_with": ["solid ZrSe₂ from the Materials Project"]}, "capture_of_a_carrier": {"charge_before": 2, "captures": "electron", "zero_phonon_line_eV": 2.68, "relaxation_energy_eV": 2.08, "mean_phonon_energy_meV": null, "huang_rhys_factor": null, "classical_barrier_to_nonradiative_capture_eV": null, "emission_peak_if_radiative_eV": null, "emission_width_at_300_K_eV": null}}, "structure": {"cell": {"a": 5.154, "b": 5.225, "c": 5.332, "beta": 99.41}, "sites": [["Zr", "4e", 0.2239, 0.0422, 0.2903], ["O", "4e", 0.0503, 0.7427, 0.5222], ["O", "4e", 0.4313, 0.1674, 0.6551]], "relaxed_in": "r²SCAN", "starting_structure": "a measured one from the Crystallography Open Database"}, "ground_state": {"method": "r²SCAN", "program": "our DFT code", "energy_above_hull_meV_per_atom": 0, "magnetic_order": "none"}, "notes_on_the_results": {"notes": ["Charges from +4 to −2 were calculated, in a supercell of 72 atoms whose images lie 9.6 Å apart. There, at one mean-value k-point, away from Γ, VASP relaxed 95 defect structures with PBEsol, and then, with r²SCAN, the best at each charge that the defect held. A relaxation stops, often at its first step in the second functional, once it is predicted to gain under 4 meV more in the first or 8 meV in the second, and that gain is counted. One that runs out of steps may have up to 50 meV left. The size correction (after Kumagai and Oba) uses a static permittivity of 17 to 23 by axis. Each of two sites of O had its own search through the charges. The numbers here are for the site O2, on which the defect costs least in r²SCAN, to within 0.1 eV, in mid-gap.", "Aligned by the mean electrostatic potential, HSE06's valence-band top lies 0.70 eV below r²SCAN's, and its conduction-band bottom 0.36 eV above r²SCAN's, whose gap is 4.15 eV with the supercell's settings. Unless it is said below, a deep level stays put while those edges move, so its depth changes by that edge's shift.", "With r²SCAN, VASP also relaxed the states that are stable or nearly so in a larger supercell, of 144 atoms whose images lie 12.5 Å apart, and corrected them likewise. That changed their energies by +0.12 eV at +4, +0.03 eV at +3, +0.04 eV at +2, +0.03 eV at +1, −0.01 eV at 0, +0.12 eV at −1 and +0.09 eV at −2. The results include those changes, while the structures, the relaxation that follows a capture and any other state's energy are the first cell's. Counting from the valence-band top, the first cell alone gave (+4/+2) at 1.68 eV; (+2/0) at 2.29 eV; (0/−2) at 5.12 eV.", "The level (+4/+2) takes more than one electron at once (negative U), and there the charge +3 lies 0.24 eV higher. The level (+2/0) takes more than one electron at once (negative U), and there the charge +1 lies 0.26 eV higher. The level (0/−2) takes more than one electron at once (negative U), and there the charge −1 lies 0.19 eV higher.", "At a charge of 0, it has 4 Zr at 2.47 to 2.91 Å and 7 O at 2.71 to 2.93 Å, where O had 3 Zr at 2.05 to 2.16 Å and 5 O at 2.55 to 2.97 Å, and lies 0.9 Å off the site. At a charge of +2, it has 2 O at 1.97 to 2.20 Å, where O had 3 Zr at 2.05 to 2.16 Å (of which 3 Zr are now 2.52 to 2.94 Å away), and lies 1.5 Å off the site. At a charge of −2, it has 4 Zr at 2.45 to 2.75 Å and 5 O at 2.62 to 2.96 Å, where O had 3 Zr at 2.05 to 2.16 Å and 3 O at 2.80 to 2.96 Å, and lies 1.2 Å off the site. At a charge of +4, it has 3 O at 1.81 to 2.01 Å, where O had 3 Zr at 2.05 to 2.16 Å (of which 3 Zr are now 2.60 to 3.31 Å away), and lies 1.9 Å off the site.", "At a charge of +2 the defect can capture an electron from the conduction-band bottom, which frees 2.68 eV. The atoms then rearrange, by 21.8 amu^½ Å in mass-weighted distance, and give 2.08 eV to phonons, so the emission peaks at 0.60 eV. Of that relaxation, 0.31 eV is the correction for the cell's size, mostly for the ions' polarisation beyond it. The motion and its forces are only those within the cell. An atom moves by 1.5 Å or more, so that distance is too long if a like site lies nearer. By the forces that set off that motion, the phonons' mean energy is 41 meV, and so the Huang–Rhys factor is 51. That makes the band 0.69 eV wide at half its height in the cold, and 0.85 eV at 300 K. The two states' parabolas cross 0.04 eV up, which is the classical barrier to capture without light. Any error in HSE06's gap passes into these energies. This capture is at the level (+2/+1), 2.52 eV above the valence-band top and 2.68 eV below the conduction-band bottom. That isn't among the levels above, since the state at a charge of +1 misses being stable by 0.26 eV where it comes nearest. In that state, with one unpaired electron and 67% of the atoms' spin on one Se and one O, it has 4 Zr at 2.50 to 2.95 Å and 9 O at 2.50 to 3.01 Å, where O had 3 Zr at 2.05 to 2.16 Å and 4 O at 2.55 to 2.97 Å, and lies 1.1 Å off the site. One pair of parabolas doesn't describe so long a move, so the phonons' energy, the Huang–Rhys factor and the barrier can't be trusted. By these energies so much of what the capture frees goes to phonons that it would hardly give light, so its peak and width are only for information. In our tests in GaN, this method's emission peaks were 0.15 to 0.9 eV too low.", "That near the conduction-band bottom, and at so high a charge, (0/−2) may not lie in the gap at all, given the error of the correction for the cell's size.", "The levels on the other site are only for information, and are from r²SCAN's energies in the first supercell, counted from HSE06's valence-band top. On O1 it costs 0.85 eV more in mid-gap, and has (+4/0) at 2.16 eV.", "O₂ is taken as no richer than at 1000 K and 1 bar, and all else is at 0 K. With the Fermi level less than 1.19 eV above the valence-band top its energy is below zero, so it would form until it had pushed the Fermi level back.", "The size correction reaches 2.1 eV in the first supercell, so the energy at a charge of +4 is less sure. The level (0/−2) lies inside r²SCAN's own conduction band, and would leave the gap if it moved with that edge to HSE06's. No charge more positive than +4 was calculated, though it may reach one, so a level may be missing, and the formation energy too high. An electron that might trap itself beside it wasn't sought. Only the nearest neighbours are listed, so longer bonds may be left out. An element's sites are numbered in the order in which the structure lists them. HSE06 often makes so wide a gap too narrow, by a few tenths of an eV or, in the widest, by over 2 eV, so levels may lie further from one edge or both than is given, and one just inside the true gap may be missed. The edges' error also passes into the formation energies of charged states, and of those with a shallow or localised carrier.", "The functionals r²SCAN, HSE06 and DD-RSH-CAM agree that this defect can turn positive (a donor level), but not on whether it can also turn negative (an acceptor level): in r²SCAN and DD-RSH-CAM it is stable at a charge of +4, +2, 0 and −2; in HSE06 at +4, +2 and 0. A level counts here however deep it is, and needn't dope the crystal. Further charges may be stable in each. Of the levels that can be compared, (+4/+2) differs most: r²SCAN, HSE06 and DD-RSH-CAM put it 31%, 33% and 39% of the way up their gaps, and differ by 8% of the gap. These results aren't independent: each hybrid starts from r²SCAN's structures and spins and tries no other charge, and r²SCAN takes HSE06's band edges."]}, "run_times": {"this_property": ["Our DFT code, r²SCAN single point (12 atoms, 72 k-points): 8 s on 4 vCPUs (AMD EPYC).", "Our DFT code, HSE06 single point with band energies (12 atoms, 40 k-points, bands at 5 k-points): 29 s on 16 vCPUs (AMD EPYC).", "Our DFT code, r²SCAN single point with band energies (12 atoms, 126 k-points, bands at 4 k-points): 7 s on 4 vCPUs (AMD EPYC).", "Our DFT code, r²SCAN DFPT Γ-point phonons, permittivity and Born charges with their ground state (12 atoms, 72 k-points, further k-points of its own for the field's response): 28 s on 16 vCPUs (Intel Xeon).", "pydefect, finite-size charge corrections, 106 runs: 1 to 4 s each on 4 vCPUs (AMD EPYC), summing to 3.8 min.", "Its runs, timed or not, include those on the perfect crystal, and any on an element, but not those behind its hull of competing phases."]}}